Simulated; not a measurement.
{"material": "Fm-3m HfO₂(110), distorted by relaxation, on Im-3m Fe(110)", "what": "A dielectric film's permittivity, and the inverse capacitance of its ideal interface, calculated in r²SCAN+rVV10", "check_against_measurements": "The interface capacitance from this method failed its check against measurements, so it is only an ideal, abrupt interface's and shouldn't be taken for a real device's. On six measured capacitors it did worse than guessing, being about 60 m²/F too low for two of amorphous Al₂O₃, for which sapphire stood in, and from 7 too low to 9 too high for the others. The permittivities were far better than guessing, but also missed the bars that were set beforehand: the static one through a few crystals with soft modes, and the electronic one narrowly.", "cell": {"method": "Both lattices are from r²SCAN+rVV10 in VASP, and the electrode is strained to fit the film. This is the pair's smallest fit, whose faces needn't be those that would grow. The learned potential PET-MAD, with D3's dispersion, relaxed 32 placings and chose the endings and how the two lie. The potential has no spin, so it held the electrode rigid, with stand-ins for any Fe or Co. r²SCAN+rVV10 in our DFT code then relaxed the stack to 0.01 eV/Å, within any symmetry that it nearly had, and with the electrode's last 3 Å held where that potential left it. In DFT the electrode started as a ferromagnet. It wasn't searched for unstable modes, and nothing tests whether the two would react.", "film": {"bulk_lattice_lengths_A": [5.038, 5.038, 5.038], "atoms": 72, "thickness_between_outer_atoms_A": 22.5, "plane_at_the_interface_before_relaxing": "2 Hf and 4 O"}, "electrode": {"bulk_lattice_lengths_A": [2.855, 2.855, 2.855], "atoms": 30, "thickness_between_outer_atoms_A": 8.1, "plane_at_the_interface_before_relaxing": "6 Fe", "strain_in_the_plane": "+1.9% and +1.9%"}, "shortest_distance_across": "1.99 Å, from the electrode's Fe to the film's O"}, "warnings": ["Some of these results are doubtful; see the notes after them."], "definitions": "The permittivity is along the film's normal. For a film of thickness t, 1/C per area is t/(ε ε₀) plus this one interface's inverse capacitance, and a capacitor's other interface adds its own. t counts from where the film would begin if all its atoms had the density of its middle, and each Å by which that plane is moved into the film adds 11.29/ε m²/F. A negative value only means that the film acts thinner than t. The added oxide thickness is the same quantity in Å of SiO₂. The electrode's imperfect screening is included. A small part of that, the Fermi level's rise within its bands, was worked out from its levels outside the program. Here t counts from 1.14 Å above the electrode's highest atom. Our DFT code's own output counts t from the input's dielectric_boundary, midway between the two sides, and lacks that small part, so it prints another value.", "with_relaxed_ions": {"method": "r²SCAN+rVV10, on 5×4 k-points with 0.15 eV of Gaussian smearing. A charged sheet over the film draws in 3×10¹² electrons per cm², and the values come from a straight line through the potential's change in the film. The ions relax in its field, at 0 K, with the film free along its normal and in shear but clamped in its plane. Constant forces cancel those that the first relaxation left.", "program": "Our DFT code (PAW, 500 eV)", "known_error": "The permittivity was a median of 4% from measurements at room temperature, on 39 crystals, but four of the five measured above 30 came out 18 to 110% too high. The inverse capacitance failed its check, and in trials on about 40 stacks a thicker film, a tighter relaxation or an electrode's finer k-mesh moved it by up to 0.8 m²/F, but for one that then fell into another structure.", "warnings": ["Some of these results are doubtful; see the notes after them."], "why_null": "The film is too thin or uneven for one permittivity, which varies by 12% in its middle.", "moment_of_the_cell_bohr_magnetons": 82.0, "errors_from_the_lines_bend_and_any_leak_alone": {"permittivity": 3.0, "inverse_capacitance_m2_per_F": 0.6}, "static_permittivity": null, "inverse_interface_capacitance_m2_per_F": -0.1, "added_oxide_thickness_A": 0.0, "notes_on_the_results": {"warnings": ["The gate stack's results may be inaccurate because the permittivity varies by 11.6% near the middle of the film. Use a thicker film of one material."]}}, "with_frozen_ions": {"method": "r²SCAN+rVV10, on 5×4 k-points with 0.15 eV of Gaussian smearing. A charged sheet over the film draws in 3×10¹² electrons per cm², and the values come from a straight line through the potential's change in the film. The ions are frozen.", "program": "Our DFT code (PAW, 500 eV)", "known_error": "The permittivity was 5% too high on average, against 36 measured crystals. This inverse capacitance wasn't compared with measurements. A k-mesh twice as fine moved it by up to 0.3 m²/F on ten electrodes. VASP repeated it within 0.5 on five of the six stacks that had a value in both codes.", "moment_of_the_cell_bohr_magnetons": 82.0, "errors_from_the_lines_bend_and_any_leak_alone": {"permittivity": 0.04, "inverse_capacitance_m2_per_F": 0.3}, "electronic_permittivity": 4.56, "inverse_interface_capacitance_m2_per_F": -0.9, "added_oxide_thickness_A": -0.3}, "bulk_crystal": {"method": "The dielectric response of the film's bulk crystal in r²SCAN+rVV10, along the film's normal, at 0 K and in a fixed cell", "program": "our DFT code", "known_error": "Against measurements, the electronic value was 5% too high on average (41 crystals). The static one was a median of 5% off (43), but up to 60% too high where a mode is soft, and over three times too high in rutile.", "pressure_at_this_lattice_GPa": 1.4, "static_permittivity": 31.9, "electronic_permittivity": 4.93}, "structure": {"about": "As relaxed above. The first 72 atoms are the film's.", "cell_in_the_plane_A": [[0.0, 5.038], [-7.125, 0.0]], "symbols": "Hf O O Hf O O Hf O O Hf O O Hf O O Hf O O Hf O O Hf O O Hf O O Hf O O Hf O O Hf O O Hf O O Hf O O Hf O O Hf O O Hf O O Hf O O Hf O O Hf O O Hf O O Hf O O Hf O O Hf O O Fe Fe Fe Fe Fe Fe Fe Fe Fe Fe Fe Fe Fe Fe Fe Fe Fe Fe Fe Fe Fe Fe Fe Fe Fe Fe Fe Fe Fe Fe", "positions_A": "-1.06 2.39 37.05; -3.02 3.45 37.15; -6.53 1.07 36.98; -6.48 5.23 35.22; -1.35 1.31 35.21; -0.91 3.81 35.54; -1.18 2.67 33.58; -6.62 4.10 33.30; -3.05 1.75 33.24; -2.90 0.24 31.92; -0.96 1.20 32.14; -1.42 3.83 31.41; -1.37 2.72 29.64; -3.28 3.73 29.25; 0.19 1.34 29.76; -3.25 -0.03 27.68; -1.68 1.34 27.86; -1.09 3.86 27.89; -1.40 2.48 26.14; -2.95 3.89 25.92; -3.58 1.38 25.94; -3.29 0.25 24.21; -1.35 1.16 24.63; -1.85 4.10 23.32; -1.79 2.76 21.82; -3.73 3.64 21.34; -3.24 1.58 22.70; -3.70 5.00 19.85; -2.09 1.31 20.13; -1.46 3.84 20.07; -1.89 2.47 18.39; -3.33 3.96 18.06; -3.98 1.46 18.23; -3.77 0.32 16.42; -1.83 1.22 16.83; -2.36 4.32 15.25; -4.86 2.49 37.03; -6.46 3.34 37.80; -2.50 1.03 37.49; -2.86 4.98 35.82; -4.45 1.21 35.45; -4.98 3.75 35.41; -4.72 2.79 33.51; -2.83 4.16 33.79; -6.40 1.75 33.96; 0.54 0.01 31.50; -5.06 1.37 31.70; -4.52 3.89 31.72; -4.76 2.49 29.99; 0.74 3.85 29.81; -2.85 1.47 30.30; 0.47 0.23 28.04; -4.72 1.16 28.46; -5.18 4.04 27.26; -5.14 2.76 25.71; 0.05 3.70 25.29; 0.54 1.56 26.54; 0.10 -0.04 23.76; -5.48 1.35 24.00; -4.83 3.88 23.96; -5.18 2.47 22.25; 0.41 3.88 22.02; -0.23 1.38 22.05; -7.07 0.24 20.30; -5.14 1.14 20.75; -5.63 4.09 19.40; -5.60 2.77 17.86; -0.45 3.61 17.48; -7.02 1.45 18.67; -7.31 0.13 16.27; -5.69 1.40 16.21; -5.33 3.99 16.25; -5.51 1.28 6.00; -6.69 0.44 7.98; -5.51 1.28 9.98; -6.69 0.47 11.97; -5.50 1.34 14.06; -0.76 2.12 6.00; -1.94 1.28 7.98; -0.75 2.14 9.95; -1.95 1.31 11.89; -0.79 2.12 13.86; -3.13 2.95 6.00; -4.32 2.12 7.98; -3.15 2.94 9.95; -4.34 2.14 11.99; -3.15 3.01 13.98; -5.51 3.79 6.00; -6.69 2.95 7.98; -5.51 3.80 9.98; -6.70 2.99 11.96; -5.62 3.86 14.09; -0.76 4.63 6.00; -1.94 3.79 7.98; -0.75 4.66 9.96; -1.98 3.81 11.89; -0.84 4.67 13.83; -3.13 0.44 6.00; -4.32 4.63 7.98; -3.15 0.43 9.96; -4.36 4.64 11.97; -3.17 0.56 13.81"}, "notes_on_the_results": {"warnings": ["In the film's middle, bonds have changed by 0.32 Å rms and the spacing by +8.5%. So it is no longer quite the named crystal."]}, "run_times": ["structure search with the learned potential PET-MAD and D3 (102 atoms): 250 s on 16 vCPUs (AMD EPYC).", "r²SCAN+rVV10 relaxation of the stack in our DFT code (102 atoms): 1,972 s on 32 vCPUs (AMD EPYC).", "r²SCAN+rVV10 gating of the stack with frozen ions in our DFT code (102 atoms): 1,196 s on 32 vCPUs (AMD EPYC).", "r²SCAN+rVV10 gating of the stack with relaxed ions in our DFT code (102 atoms): 4,504 s on 60 vCPUs (Intel Xeon).", "r²SCAN+rVV10 dielectric response of the bulk crystal in our DFT code (3 atoms): 16 s on 16 vCPUs (AMD EPYC)."]}